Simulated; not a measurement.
{"formula": "Ga2S3", "space_group": "Imm2", "property": "self-trapping of a carrier as a small polaron", "of": {"carrier": "electron"}, "method": {"name": "r²SCAN supercell at one k-point, searched from several distortions in PBEsol, with the carrier's self-interaction avoided by taking its energy from an orbital of the distorted, neutral cell and its forces from a run with a twentieth of it, and corrected for the cell's size", "program": "VASP 6.6.1, with our DFT code for the permittivities, and pydefect 0.10.1 for the correction", "known_error": "In 34 cases in oxides and halides, of which only three were free holes, it agreed with measurement on whether a carrier traps itself."}, "notes": ["A starting distortion around a single atom was calculated for Ga, and for no other element.", "The remaining notes are on the crystal's structure and ground state.", "The gap in r²SCAN is typically 20 to 30% too narrow, by our tests."], "caution": "Some of these results are doubtful; see the notes after them.", "values": {"trapping_energy_eV": 0.0}, "structure": {"cell": {"a": 3.677, "b": 11.139, "c": 5.365}, "sites": [["Ga", "4d", 0, 0.1592, 0], ["S", "2a", 0, 0, 0.2434], ["S", "4d", 0, 0.3337, 0.236]], "relaxed_in": "r²SCAN", "starting_structure": "a calculated one from the Alexandria database"}, "ground_state": {"method": "r²SCAN", "program": "our DFT code", "energy_above_hull_meV_per_atom": 0, "magnetic_order": "none"}, "notes_on_the_results": {"notes": ["The supercell has 50 atoms, and its images lie 11.1 Å apart. In that cell, at one mean-value k-point, away from Γ, VASP relaxed two starting distortions with PBEsol, and then with r²SCAN the lowest that stayed localised. In r²SCAN, at that k-point, the undistorted cell's lowest empty orbital is 59% on Ga and 41% on S, counting only what lies within spheres about the atoms, which would miss much of it if it is s-like.", "No self-trapped electron was found. Held on a single Ga (one with 4 S neighbours), it costs 0.24 eV more than a free electron at the conduction-band bottom, and is on the verge of spreading out. So the trapping energy is given as 0. A large polaron, wider than the cell, isn't ruled out.", "Another form of this crystal is 3 meV per atom lower, so this one may be unstable to a distortion that this supercell can't hold."]}, "run_times": {"this_property": ["Our DFT code, r²SCAN single point (5 atoms, 72 k-points): 5 s on 4 vCPUs (AMD EPYC).", "Our DFT code, r²SCAN DFPT Γ-point phonons, permittivity and Born charges with their ground state (5 atoms, 128 k-points, further k-points of its own for the field's response): 19 s on 16 vCPUs (AMD EPYC).", "pydefect, finite-size charge corrections, 3 runs: 2 to 3 s each on 4 vCPUs (AMD EPYC), summing to 8 s."]}}